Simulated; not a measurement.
{"formula": "KPbPS4", "space_group": "Pnma", "property": "lattice thermal conductivity", "of": {"temperature_K": 300}, "method": {"name": "harmonic phonons by finite displacements in r²SCAN+rVV10", "program": "Our DFT code for the forces and phonopy 4.13 for the interpolation, with our own scripts for the force constants and sums", "known_error": "In our tests of r²SCAN, 11 of 136 crystals with a measured structure had an imaginary mode, and in 7 crystals whose lowest mode was at 20i to 73i cm⁻¹, VASP's lay within 9 cm⁻¹ of it."}, "notes": ["The vibrations are calculated without spin–orbit coupling, which can shift them with such heavy atoms.", "The remaining notes are on the crystal's structure and ground state.", "The gap in r²SCAN+rVV10 is typically 20 to 30% too narrow, by our tests.", "With spin–orbit coupling a gap in r²SCAN+rVV10 is usually too narrow, so it needn't be nearer the real one than the gap without."], "caution": "Some of these results are doubtful; see the notes after them.", "structure": {"cell": {"a": 16.575, "b": 6.608, "c": 6.529}, "sites": [["K", "4c", 0.2113, 0.25, -0.0198], ["Pb", "4c", 0.4779, 0.25, 0.7836], ["P", "4c", 0.4024, 0.25, 0.28], ["S", "4c", 0.0235, 0.25, 0.1483], ["S", "4c", 0.3309, 0.25, 0.5333], ["S", "8d", 0.1221, 0.5026, 0.6031]], "relaxed_in": "r²SCAN+rVV10", "starting_structure": "a measured one from the Crystallography Open Database"}, "values": {"conductivity_W_per_m_K": null}, "ground_state": {"method": "r²SCAN+rVV10", "program": "our DFT code", "energy_above_hull_meV_per_atom": 0, "magnetic_order": "none"}, "notes_on_the_results": {"notes": ["No conductivity was calculated, since the Boltzmann equation needs every phonon to be real.", "There are imaginary modes at 4 of the 8 wavevectors that were calculated. The lowest calculated mode is 32i cm⁻¹ at Γ. It has 57% of its kinetic energy on S and 36% on Pb, and moves the atoms mostly along b. S moves furthest. So the crystal would distort at 0 K, unless zero-point motion prevents it. Heat can make such a structure stable, which harmonic phonons can't show."]}, "run_times": {"this_property": ["Our DFT code, r²SCAN+rVV10 single point, 110 runs: from 12 s (28 atoms, 32 k-points) to 61 s (56 atoms, 16 k-points) on 16 vCPUs, summing to 47 min.", "Our DFT code, r²SCAN DFPT permittivity and Born charges with their ground state (28 atoms, 24 k-points, further k-points of its own for the field's response): 55 s on 16 vCPUs (AMD EPYC).", "phonopy, phonon spectrum and thermal properties from given force constants (28 atoms): 5 s on 4 vCPUs (AMD EPYC).", "phonopy, phonon density of states from given force constants (28 atoms): 2 s on 4 vCPUs (AMD EPYC).", "Together these used 13 vCPU-hours."]}}